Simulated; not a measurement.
{"formula": "NaTlMnBr6", "space_group": "P312", "property": "refractive index and optical absorption", "method": {"name": "r²SCAN+U+rVV10 by independent particles, moved to HSE06's gap, without excitons, local fields, phonons or spin–orbit coupling", "program": "dft", "known_error": "We have no test on magnets, and in our tests on 54 other crystals with direct gaps over 1.2 eV, it missed the refractive index measured below the gap by 3% on average."}, "notes": ["In a magnet one shift for all transitions is crude, and those within an ion's own shell, which colour many such crystals, are missing. If p, d or f levels of Tl form a band edge, spin–orbit coupling mixes them, which can brighten a weak or forbidden transition, though not one that parity forbids, and can shrink the spread between polarisations.", "The onsets share the error of HSE06's gap. In our tests on 44 magnetic insulators of 3d metals, HSE06 missed the measured gap, mostly an edge of absorption, by 0.7 eV on average, and was usually too wide.", "The remaining notes are on the crystal's structure and ground state.", "In our tests on five chlorides and bromides, the gap in r²SCAN with a U was up to 1.5 eV too narrow.", "r²SCAN+U+rVV10 can choose the wrong magnetic order, or give one to a crystal that really has none."], "caution": "Some of these results are doubtful; see the notes after them.", "structure": {"cell": {"a": 6.882, "c": 6.198}, "sites": [["Na", "1a", 0, 0, 0], ["Tl", "1d", "1/3", "2/3", 0.5], ["Mn", "1e", "2/3", "1/3", 0], ["Br", "6l", 0.3501, 0.0138, 0.7468]], "relaxed_in": "r²SCAN+U+rVV10 (U = 1.7 eV on Mn)", "starting_structure": "a calculated one from the Alexandria database"}, "values": {"refractive_index_at_long_wavelengths": 2.31, "electronic_permittivity": 5.32, "refractive_index_at_589_nm": 2.47, "refractive_index_at_589_nm_by_polarisation": {"across c": 2.55, "along c": 2.33}, "birefringence_at_long_wavelengths": 0.005, "birefringence_at_589_nm": 0.288, "abbe_number": null, "onset_of_direct_absorption_at_1_per_μm_eV": 1.51, "onset_above_band_gap_eV": 0.38, "onset_of_direct_absorption_at_10_per_μm_eV": 1.92, "direct_absorption_at_589_nm_per_μm": 17, "efficiency_of_an_ideal_solar_cell_0.5_μm_thick_by_direct_absorption_percent": 23.2}, "ground_state": {"method": "r²SCAN+U+rVV10", "program": "dft", "energy_above_hull_meV_per_atom": 68, "magnetic_order": "antiferromagnetic"}, "notes_on_the_results": {"notes": ["Every transition is moved up by 0.59 eV, which makes the least direct gap 1.36 eV, as in HSE06. The band gap in HSE06 is 1.13 eV, and without phonons nothing is absorbed between the two.", "The transition across r²SCAN+U+rVV10's least direct gap is weak: its Kane energy 2|p|²/m is 0.47 eV, as a mean over polarisations (0.00 across c and 1.4 along c). The first transition at that point whose mean Kane energy is 1 eV or more lies 0.31 eV higher.", "Some polarisation reaches 1 per μm at 1.38 eV, and at 1.58 eV all of them do, a spread of 0.20 eV. By axis, it is first reached at 1.57 eV across c and 1.38 eV along c.", "Up to 8 eV, the mean ε₂, smoothed by 0.1 eV, has peaks of 3.5 at 2.1 eV, 3.0 at 4.0 eV and 4.1 at 7.6 eV.", "Light of 589 nm lies above the direct gap, so the index there is the real part of a complex one, which we haven't tested and which can change fast with the wavelength. The mean index doesn't rise from 656 nm to 486, where it is 2.72 and 2.37, so it has no Abbe number.", "Sunlight (AM1.5G) offers 43.3 mA/cm² above the band gap of 1.13 eV, of which a film 500 nm thick on a mirror, with no reflection at its front, absorbs 30.5 by direct transitions. With only the radiative loss of a perfect absorber with that gap, a film's efficiency would be 23.2%.", "The order of its spins splits polarisations that the given structure makes alike, so the spread of the onsets is unsure, and the birefringence may owe something to that order."]}, "run_times": {"this_property": ["HSE06 single point with band energies (18 atoms, 18 k-points, bands at 6 k-points, spin-polarised): 2.5 min on 16 vCPUs (Intel Xeon).", "r²SCAN+U+rVV10 single point with independent-particle optics (18 atoms, 96 k-points, 180 bands, k·p interpolation between the k-points, spin-polarised): 2.5 min on 16 vCPUs (Intel Xeon).", "r²SCAN+U+rVV10 single point with independent-particle optics (18 atoms, 96 k-points, 1 k-point for the optics, 38 empty bands, spin-polarised): 54 s on 16 vCPUs (Intel Xeon).", "Together these used 94 vCPU-minutes."]}}